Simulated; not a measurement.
{"formula": "As2S3", "space_group": "Pnma", "property": "spin–orbit splittings at the band edges", "method": {"name": "r²SCAN with spin–orbit coupling", "program": "dft", "known_error": "In our tests on 11 semiconductors with no atom heavier than tellurium, r²SCAN's split-off energies were typically 5% under the measured ones (in Carrier and Wei, arXiv:cond-mat/0403409), while its gaps are usually too narrow, and its spin splittings have had only one test against measurement (Sakano et al., arXiv:1205.3005)."}, "notes": ["The bands, and so the gap, were made self-consistent with spin–orbit coupling, with no atom moved.", "The crystal has an inversion, which with time reversal keeps every level twofold, so no band's spins are split.", "Coordinates of k are in the reciprocal axes of the conventional cell.", "The remaining notes are on the crystal's structure and ground state.", "The gap in r²SCAN+rVV10 is typically 20 to 30% too narrow, by our tests."], "caution": "The crystal's structure or ground state is in some doubt; see the notes after the results.", "values": {"r²SCAN_gap_without_the_coupling_eV": 1.31, "r²SCAN_gap_with_the_coupling_eV": 1.31, "valence_top_at": "near k = (0.29, 0.11, 0.02)", "conduction_bottom_at": "near k = (0.35, 0, 0.43)", "valence_spin_splitting_meV": 0, "valence_spin_splitting_coefficient_α_eV_Å": 0, "conduction_spin_splitting_meV": 0, "conduction_spin_splitting_coefficient_α_eV_Å": 0}, "measured": ["Measured on As2S3 (amorphous, glass): band gap 2.5 eV.", "Measured on As2S3 (monoclinic alpha (orpiment), P21/c): band gap 2.7 eV (optical absorption).", "Measured on As2S3 (amorphous): optical gap 2.36 eV (298 K, Tauc gap)."], "structure": {"cell": {"a": 11.213, "b": 3.536, "c": 11.1}, "sites": [["As", "4c", 0.0513, 0.25, 0.1741], ["As", "4c", 0.369, 0.25, 0.9596], ["S", "4c", 0.054, 0.25, 0.6182], ["S", "4c", 0.2023, 0.25, 0.3127], ["S", "4c", 0.3685, 0.25, 0.5617]], "relaxed_in": "r²SCAN+rVV10", "starting_structure": "a calculated one from the Open Quantum Materials Database"}, "ground_state": {"method": "r²SCAN+rVV10", "program": "dft", "energy_above_hull_meV_per_atom": 46, "magnetic_order": "none"}, "notes_on_the_results": {"notes": ["Without the coupling, neither edge is a threefold level that lies clear of the other bands, so no split-off energy is given.", "The remaining notes are on the crystal's structure and ground state.", "The crystal lies 46 meV per atom above another structure of this formula, a measured one (COD 9008211) in space group P2_1/c, whose strongest bonds, judged by their lengths, form layers."]}, "run_times": {"this_property": ["r²SCAN single point, 2 runs (20 atoms): 14 s (24 k-points) and 24 s (96 k-points) on 4 vCPUs (AMD EPYC).", "r²SCAN single point with band energies, 2 runs (20 atoms, 24 k-points): 13 s (bands at 48 k-points) and 14 s (bands at 64 k-points) on 16 vCPUs (AMD EPYC).", "r²SCAN single point with band energies, 2 runs (20 atoms, 24 k-points): 17 s (bands at 10 k-points) and 19 s (bands at 15 k-points) on 4 vCPUs (AMD EPYC).", "r²SCAN+SOC single point with band energies (20 atoms, 24 k-points, with a search for the band edges over many further k-points): 41 s on 16 vCPUs (AMD EPYC).", "Together these used 23 vCPU-minutes."]}}